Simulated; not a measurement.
{"formula": "Cs2SnAs2S6", "space_group": "P-3m1", "property": "refractive index and optical absorption", "method": {"name": "r²SCAN+rVV10 by independent particles, moved to HSE06's gap, without excitons, local fields, phonons or spin–orbit coupling", "program": "dft", "known_error": "In our tests on 54 crystals with direct gaps over 1.2 eV, it missed the refractive index measured below the gap by 3% on average, while Abbe numbers were about a quarter too high, and absorption near the edge was often only half the measured."}, "notes": ["Local fields, which are strong in a molecule or a molecular ion, would lower the index most along its bonds, and can halve the birefringence.", "The onsets share the error of HSE06's gap. In our tests on 150 semiconductors to which it gave 1 to 4 eV, HSE06 missed the measured gap by 0.3 eV on average, and was up to about 1 eV too narrow in ionic ones."], "caution": "The crystal's structure or ground state is in some doubt; see the notes after the results.", "values": {"refractive_index_at_long_wavelengths": 2.37, "electronic_permittivity": 5.63, "refractive_index_at_589_nm": 2.75, "refractive_index_at_589_nm_by_polarisation": {"across c": 2.96, "along c": 2.27}, "birefringence_at_long_wavelengths": 0.307, "birefringence_at_589_nm": 0.685, "abbe_number": null, "onset_of_direct_absorption_at_1_per_μm_eV": 2.09, "onset_above_band_gap_eV": 0.89, "onset_of_direct_absorption_at_10_per_μm_eV": 3.17, "direct_absorption_at_589_nm_per_μm": 1.2, "efficiency_of_an_ideal_solar_cell_0.5_μm_thick_by_direct_absorption_percent": 11.2}, "structure": {"cell": {"a": 6.781, "c": 7.789}, "sites": [["Cs", "2d", "1/3", "2/3", 0.3915], ["Sn", "1a", 0, 0, 0], ["As", "2d", "1/3", "2/3", 0.9299], ["S", "6i", 0.1676, 0.8324, 0.7856]], "relaxed_in": "r²SCAN+rVV10", "starting_structure": "a calculated one, made by putting other elements into a structure from the Materials Project or the Crystallography Open Database and relaxing it with the learned potential PET-OMat"}, "ground_state": {"method": "r²SCAN+rVV10", "program": "dft", "energy_above_hull_meV_per_atom": 0, "magnetic_order": "none"}, "notes_on_the_results": {"notes": ["Every transition is moved up by 0.60 eV, which makes the least direct gap 1.21 eV, as in HSE06. That is also its band gap.", "The transition across r²SCAN+rVV10's least direct gap, at Γ, is forbidden or nearly so: its Kane energy 2|p|²/m is under 0.01 eV. The first transition at that point whose mean Kane energy is 1 eV or more lies 0.95 eV higher.", "Direct absorption that is under 1 per μm, but can still matter in a thick piece, begins at the least direct gap of 1.21 eV.", "Some polarisation reaches 1 per μm at 2.07 eV, and at 2.57 eV all of them do, a spread of 0.50 eV. By axis, it is first reached at 2.07 eV across c and 2.57 eV along c.", "Up to 8 eV, the mean ε₂, smoothed by 0.1 eV, has peaks of 4.4 at 3.8 eV, 6.0 at 5.6 eV and 9.7 at 7.3 eV.", "Light of 589 nm lies above the direct gap, so the index there is the real part of a complex one, which we haven't tested and which can change fast with the wavelength. The mean index doesn't rise from 656 nm to 486, where it is 2.59 and 2.59, so it has no Abbe number.", "Sunlight (AM1.5G) offers 39.7 mA/cm² above the band gap of 1.21 eV, of which a film 500 nm thick on a mirror, with no reflection at its front, absorbs 13.8. With only the radiative loss of a perfect absorber with that gap, a film's efficiency would be 11.2%.", "The remaining notes are on the crystal's structure and ground state.", "The crystal's relaxation began in space group P-3 with 11 atoms in the primitive cell, and ended within 0.03 Å of the higher symmetry of space group P-3m1.", "At its size, the gap in r²SCAN+rVV10 is typically 20 to 40% too narrow, by our tests, and can be under half the real one."]}, "run_times": {"this_property": ["HSE06 single point (11 atoms, 4×4×4 k-mesh): 10 s on 16 vCPUs (AMD EPYC).", "r²SCAN+rVV10 single point with independent-particle optics (11 atoms, 135 k-points, 105 bands, k·p interpolation between the k-points): 81 s on 4 vCPUs (Intel Xeon).", "r²SCAN+rVV10 single point with independent-particle optics (11 atoms, 135 k-points, 1 k-point for the optics, 18 empty bands): 45 s on 4 vCPUs (Intel Xeon).", "Together these used 11 vCPU-minutes."]}}